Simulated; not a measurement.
{"material": "amorphous Co₇₁Ta₂₀Zr₉", "nominal_atomic_percent": {"Co": 71.0, "Ta": 20.0, "Zr": 9.0}, "how_its_cells_were_made": "The learned potential PET-OMat-S 1.0 cooled 4 melts of about 100 atoms (starting temperature 2000 to 2100 K) at 16 to 17 K/ps, with its pressure corrected to DFT's, to 45% of their starting temperature, and then to 300 K in a few ps. VASP, in r²SCAN at one k-point, with collinear spin from a ferromagnetic start, then relaxed each glass's atoms and volume at 0 K. So fast a quench leaves more disorder than a real glass has, and the composition may really crystallise or unmix.", "cell": "Number 1 of 4. One cell's values scatter about the glass's.", "atoms_in_the_cell": {"Co": 70, "Ta": 20, "Zr": 9}, "structure": {"method": "A learned potential's quench, relaxed in r²SCAN by VASP.", "cubic_cell_side_angstrom": 10.938, "positions_angstrom": {"Co": [[7.81, 10.62, 10.25], [2.87, 8.4, 2.06], [7.07, 9.22, 1.7], [10.84, 2.75, 10.07], [2.58, 6.28, 0.47], [9.41, 6.69, 0.03], [0.39, 0.56, 5.58], [6.28, 7.06, 5.42], [2.77, 10.52, 3.31], [0.1, 4.63, 8.7], [5.76, 2.55, 7.57], [1.56, 5.3, 2.28], [5.02, 9.76, 2.58], [8.68, 10.64, 2.93], [3.86, 2.26, 9.01], [2.62, 8.71, 8.0], [3.37, 3.01, 6.69], [5.77, 1.06, 9.64], [6.43, 9.42, 4.57], [6.33, 10.13, 8.43], [1.72, 1.23, 10.55], [4.29, 6.72, 6.65], [7.88, 2.89, 6.41], [10.32, 7.58, 5.19], [1.99, 4.96, 7.34], [8.56, 2.0, 2.33], [5.91, 7.4, 3.15], [9.49, 2.98, 8.19], [9.47, 0.95, 6.93], [8.86, 1.58, 4.72], [5.4, 5.09, 3.95], [6.91, 5.77, 10.22], [1.26, 10.17, 1.36], [1.25, 3.39, 3.66], [10.41, 0.86, 0.88], [3.77, 6.3, 2.79], [5.89, 5.3, 1.63], [4.43, 1.2, 2.75], [7.7, 7.01, 1.49], [6.17, 4.68, 6.11], [6.18, 2.94, 2.22], [1.05, 9.88, 9.93], [2.63, 10.18, 6.09], [5.41, 9.79, 10.73], [0.25, 5.33, 0.15], [6.7, 0.81, 3.72], [10.71, 6.29, 7.2], [3.47, 10.53, 0.99], [0.84, 7.71, 1.12], [4.62, 10.9, 4.8], [0.45, 5.38, 4.83], [4.51, 5.42, 10.54], [2.92, 8.48, 10.56], [1.71, 7.05, 3.78], [7.47, 3.39, 4.11], [7.62, 5.71, 3.52], [8.95, 6.36, 8.66], [9.16, 10.15, 5.21], [8.39, 2.16, 10.87], [9.63, 8.84, 9.24], [4.12, 1.75, 0.38], [9.71, 3.83, 3.66], [7.42, 4.23, 8.36], [7.69, 1.48, 8.52], [9.05, 4.42, 10.08], [2.91, 6.43, 8.95], [6.7, 6.41, 7.76], [4.35, 0.77, 7.01], [4.93, 9.29, 6.69], [2.04, 1.52, 1.92]], "Ta": [[3.02, 4.84, 4.96], [4.93, 7.84, 8.85], [5.22, 2.61, 4.96], [8.39, 8.15, 3.79], [9.97, 0.43, 9.33], [1.82, 7.22, 6.23], [2.55, 1.65, 4.76], [10.24, 6.29, 2.72], [6.51, 0.71, 1.17], [7.43, 8.19, 10.08], [0.07, 3.31, 1.5], [5.04, 7.56, 0.84], [4.66, 4.73, 8.14], [6.0, 3.4, 10.51], [0.66, 7.31, 9.4], [6.91, 0.42, 6.28], [3.87, 8.3, 4.5], [3.62, 10.62, 9.21], [8.24, 4.46, 1.45], [10.89, 1.15, 3.37]], "Zr": [[0.12, 9.48, 7.16], [8.69, 5.5, 5.83], [9.68, 9.24, 0.94], [3.63, 3.7, 2.14], [7.96, 8.54, 6.97], [0.08, 3.25, 6.0], [1.6, 1.43, 7.86], [2.33, 3.89, 10.1], [0.6, 9.23, 3.86]]}}, "density": {"method": "The volume that VASP's r²SCAN gave after the learned potential's quench.", "known_error": "Against 31 measured amorphous metals it was 3% high on average, and its root-mean-square error in a change was 9%.", "g_per_cm3": 10.9}}